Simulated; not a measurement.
{"material": "amorphous Ta₀.₆Ti₀.₄O₂.₃ on Si", "family": "amorphous insulators on silicon, germanium and other cubic channels", "design": {"channel": "Si", "host": "Ta", "guest": "Ti", "share": 0.4, "nitrogen": 0}, "what": "one periodic stack of amorphous Ta₀.₆Ti₀.₄O₂.₃ and Si(001), with two interfaces", "formula": "Ta20Ti13O92Si88", "method": "A stack is periodic, with two abrupt interfaces on Si(001), and has no native oxide, interlayer, hydrogen or fixed charge. The insulator has just enough extra anions to take the electrons of the faces' cut bonds. The insulator was melted and quenched between the faces by the learned potential PET-MAD, with every mass set to 25 u, under restraints that keep the channel whole, its back bonds free of anions, the anions apart and the film unpolarised. Then r²SCAN relaxed it for up to about eight steps at one k-point, with the channel's inner planes held, and lined up the two sides by the potentials at their atoms. The insulator's edges are medians over 6 cells of the glass alone, which PET-MAD quenched and r²SCAN relaxed. They are from PBE0 with 1/ε∞ of exact exchange, in one snapshot of PET-MAD's zero-point and 300 K vibrations. The channel's edges are HSE06's at r²SCAN's lattice, with the valence edge raised as spin–orbit coupling raises r²SCAN's. The code is our DFT code, but for the channel's lattice and spin–orbit shift and the glass's ε∞, which are VASP's.", "check_against_measurements": {"summary": "This method failed its check, against internal photoemission from one group on 12 channels and photoemission from seven groups on silicon. Between channels, a change in the insulator's conduction edge over the channel's valence edge was 0.68 eV off (root mean square), where 0.5 was allowed and predicting no change gives 0.70. A change of insulator was 0.69 eV off for electrons, against 0.64, and 0.87 for holes, against 0.92. Without silica, both were about twice as far off as predicting no change. Against internal photoemission, the conduction edges of insulators other than silica lay 0.5 eV too low on silicon, on average, and 0.5 eV too high on germanium. Barriers for holes were 0.7 eV too high on average, and Al₂O₃'s and HfO₂'s on silicon 0.9 to 2.3 eV too high. Nine of the alloy channels weren't compared, SiGe among them. The channel's gap, which the barrier for electrons subtracts, is unchecked, as are the density, the permittivity and the bonds.", "properties": {}}, "caveats": ["The potential feels no long-range field, and it sets where the ions near the interface end up, and so the interface's dipole. Melting eight pairs again in r²SCAN moved their mean barriers by up to 0.7 eV, and the standard errors leave that out.", "A stack has a gap if r²SCAN gives it over 0.3 eV at its one k-point. The others are averaged in, and the mean is unsound if they are the majority.", "By our own rule, a cell is partly crystallised if its cations' strongest Bragg peak is over half a perfect crystal's. Glassy ones have 0.15 to 0.4 of it, and some lie between.", "The hybrid's gaps of these glasses can miss those of real films by about 2 eV either way. Silica's is 9.9 eV against a measured 8.9 (Afanas'ev and Stesmans, 2000)."], "against_photoemission": "This very pair wasn't compared. In the check's Ta₂O₅ on Si, the barrier for holes is 0.53 eV above one group's measured value. This design may miss by another amount.", "this_stack": {"electron_barrier_ev": 0.268, "hole_barrier_ev": 3.917, "r2scan_gap_at_one_k_point_ev": 0.267}, "mean_of_all_stacks": {"electron_barrier_ev": 0.389, "hole_barrier_ev": 3.796, "percent_with_a_gap": 50.0}, "partly_crystallised": false, "strongest_bragg_peak_of_the_cations": 0.243, "mean_atom_of_the_channel_faces": {"bonds_to_insulator_anions": 2.062, "bonds_to_insulator_cations": 0.0, "bonds_along_the_face": 0.0, "share_with_under_four_bonds": 0.0}, "largest_force_left_ev_angstrom": 0.088, "quench_ps": 13.8, "structure_from_learned_potential": {"lattice_angstrom": [[10.88, 0.0, 0.0], [0.0, 10.88, 0.0], [0.0, 0.0, 30.895]], "sites_fractional": [["Si", 0.03, 0.0427, 0.4382], ["Si", 0.2627, 0.238, 0.443], ["Si", 0.9796, 0.4706, 0.4423], ["Si", 0.2671, 0.762, 0.4406], ["Si", 0.4725, 0.9698, 0.4445], ["Si", 0.7651, 0.2796, 0.4348], ["Si", 0.4538, 0.4723, 0.4426], ["Si", 0.7492, 0.7373, 0.4499], ["Si", 0.1295, 0.368, 0.3989], ["Si", 0.3821, 0.1185, 0.3968], ["Si", 0.121, 0.8755, 0.3994], ["Si", 0.3697, 0.6221, 0.3955], ["Si", 0.6154, 0.3859, 0.3968], ["Si", 0.8722, 0.128, 0.3951], ["Si", 0.6216, 0.8618, 0.4021], ["Si", 0.8726, 0.6208, 0.4004], ["Si", 0.0009, 0.252, 0.3521], ["Si", 0.2497, 0.9974, 0.3533], ["Si", 0.997, 0.7486, 0.3549], ["Si", 0.2441, 0.4977, 0.3526], ["Si", 0.502, 0.249, 0.3529], ["Si", 0.7445, 0.9939, 0.3551], ["Si", 0.4999, 0.747, 0.3532], ["Si", 0.748, 0.5034, 0.353], ["Si", 0.125, 0.125, 0.3081], ["Si", 0.375, 0.375, 0.3081], ["Si", 0.125, 0.625, 0.3081], ["Si", 0.375, 0.875, 0.3081], ["Si", 0.625, 0.125, 0.3081], ["Si", 0.875, 0.375, 0.3081], ["Si", 0.625, 0.625, 0.3081], ["Si", 0.875, 0.875, 0.3081], ["Si", 0.0, 0.0, 0.2641], ["Si", 0.25, 0.25, 0.2641], ["Si", 0.0, 0.5, 0.2641], ["Si", 0.25, 0.75, 0.2641], ["Si", 0.5, 0.0, 0.2641], ["Si", 0.75, 0.25, 0.2641], ["Si", 0.5, 0.5, 0.2641], ["Si", 0.75, 0.75, 0.2641], ["Si", 0.125, 0.375, 0.2201], ["Si", 0.375, 0.125, 0.2201], ["Si", 0.125, 0.875, 0.2201], ["Si", 0.375, 0.625, 0.2201], ["Si", 0.625, 0.375, 0.2201], ["Si", 0.875, 0.125, 0.2201], ["Si", 0.625, 0.875, 0.2201], ["Si", 0.875, 0.625, 0.2201], ["Si", 0.0, 0.25, 0.1761], ["Si", 0.25, 0.0, 0.1761], ["Si", 0.0, 0.75, 0.1761], ["Si", 0.25, 0.5, 0.1761], ["Si", 0.5, 0.25, 0.1761], ["Si", 0.75, 0.0, 0.1761], ["Si", 0.5, 0.75, 0.1761], ["Si", 0.75, 0.5, 0.1761], ["Si", 0.125, 0.125, 0.1321], ["Si", 0.375, 0.375, 0.1321], ["Si", 0.125, 0.625, 0.1321], ["Si", 0.375, 0.875, 0.1321], ["Si", 0.625, 0.125, 0.1321], ["Si", 0.875, 0.375, 0.1321], ["Si", 0.625, 0.625, 0.1321], ["Si", 0.875, 0.875, 0.1321], ["Si", 0.994, 0.0029, 0.0883], ["Si", 0.2531, 0.2506, 0.0875], ["Si", 0.9993, 0.4963, 0.0892], ["Si", 0.2547, 0.7493, 0.0888], ["Si", 0.5, 0.999, 0.0868], ["Si", 0.7458, 0.2556, 0.0869], ["Si", 0.4949, 0.5009, 0.0864], ["Si", 0.7512, 0.7529, 0.0879], ["Si", 0.1266, 0.3773, 0.0447], ["Si", 0.3741, 0.1229, 0.0422], ["Si", 0.1259, 0.8751, 0.0488], ["Si", 0.3749, 0.6301, 0.0407], ["Si", 0.6138, 0.3733, 0.041], ["Si", 0.8712, 0.1315, 0.0432], ["Si", 0.6338, 0.8828, 0.0423], ["Si", 0.8715, 0.6176, 0.0464], ["Si", 0.0232, 0.2308, 0.0017], ["Si", 0.223, 0.0156, 0.0022], ["Si", 0.0169, 0.7312, 0.0089], ["Si", 0.2216, 0.5252, 0.9997], ["Si", 0.5062, 0.2299, 0.9943], ["Si", 0.7292, 0.0352, 0.9958], ["Si", 0.5294, 0.7379, 0.0004], ["Si", 0.7242, 0.5203, 0.0009], ["Ta", 0.3101, 0.3411, 0.9085], ["Ta", 0.11, 0.7919, 0.7932], ["O", 0.8541, 0.316, 0.5663], ["O", 0.7114, 0.6622, 0.8084], ["O", 0.6468, 0.43, 0.541], ["O", 0.4845, 0.8694, 0.6957], ["O", 0.6461, 0.9274, 0.8388], ["O", 0.0424, 0.3976, 0.6149], ["O", 0.4889, 0.8074, 0.9561], ["O", 0.2778, 0.0064, 0.6708], ["Ti", 0.1278, 0.1074, 0.8577], ["Ti", 0.3319, 0.9641, 0.8166], ["O", 0.7812, 0.9272, 0.7734], ["O", 0.9751, 0.2931, 0.9573], ["O", 0.1475, 0.6204, 0.7649], ["O", 0.701, 0.8804, 0.538], ["O", 0.285, 0.6962, 0.9197], ["O", 0.1172, 0.6331, 0.9861], ["O", 0.9845, 0.0233, 0.488], ["Ti", 0.0984, 0.8388, 0.5809], ["O", 0.6879, 0.3152, 0.6338], ["Ta", 0.8557, 0.9494, 0.5205], ["O", 0.5352, 0.6345, 0.6612], ["O", 0.293, 0.1259, 0.8233], ["O", 0.5152, 0.4169, 0.7768], ["O", 0.8356, 0.5148, 0.6451], ["Ti", 0.1558, 0.5785, 0.7028], ["O", 0.4435, 0.5786, 0.5819], ["O", 0.0895, 0.4288, 0.7165], ["O", 0.9283, 0.2416, 0.6654], ["Ta", 0.6193, 0.0405, 0.7921], ["O", 0.8714, 0.3708, 0.4556], ["O", 0.3131, 0.6761, 0.7017], ["O", 0.8165, 0.8222, 0.8831], ["O", 0.7562, 0.4142, 0.7903], ["O", 0.9466, 0.7821, 0.813], ["Ta", 0.8707, 0.296, 0.8128], ["O", 0.6879, 0.2356, 0.4781], ["O", 0.9983, 0.5323, 0.9127], ["O", 0.9985, 0.4332, 0.8099], ["Ti", 0.9, 0.4047, 0.9221], ["O", 0.9435, 0.8688, 0.5637], ["O", 0.7939, 0.1012, 0.5393], ["O", 0.8428, 0.332, 0.8721], ["O", 0.2291, 0.6835, 0.484], ["O", 0.201, 0.2705, 0.6653], ["O", 0.5723, 0.1936, 0.5674], ["O", 0.9015, 0.9953, 0.6992], ["Ta", 0.7072, 0.2603, 0.5376], ["O", 0.0331, 0.6673, 0.6851], ["O", 0.41, 0.338, 0.8604], ["O", 0.206, 0.211, 0.9006], ["Ti", 0.0505, 0.2694, 0.7071], ["O", 0.4792, 0.5338, 0.49], ["O", 0.7999, 0.9956, 0.9517], ["O", 0.1487, 0.666, 0.841], ["O", 0.031, 0.5211, 0.4892], ["O", 0.5098, 0.6647, 0.7633], ["Ta", 0.4133, 0.2868, 0.7962], ["Ta", 0.5818, 0.5927, 0.5354], ["O", 0.1381, 0.1417, 0.444], ["O", 0.0284, 0.2013, 0.8308], ["Ta", 0.7128, 0.6355, 0.6501], ["O", 0.6899, 0.6594, 0.4909], ["O", 0.7012, 0.5629, 0.714], ["O", 0.3395, 0.8017, 0.6211], ["Ta", 0.1519, 0.4958, 0.814], ["O", 0.269, 0.9479, 0.9582], ["O", 0.2899, 0.8193, 0.7788], ["Ti", 0.1566, 0.5785, 0.5216], ["O", 0.487, 0.7616, 0.5351], ["O", 0.5427, 0.1765, 0.816], ["O", 0.244, 0.5268, 0.6451], ["O", 0.4314, 0.2777, 0.9514], ["O", 0.2605, 0.4581, 0.9549], ["O", 0.6808, 0.6426, 0.5909], ["Ti", 0.2848, 0.1555, 0.6977], ["Ta", 0.264, 0.0949, 0.5443], ["O", 0.6268, 0.6288, 0.988], ["Ti", 0.8324, 0.0842, 0.7437], ["Ta", 0.776, 0.8155, 0.8224], ["Ti", 0.1307, 0.6399, 0.9021], ["O", 0.3609, 0.8717, 0.456], ["O", 0.1942, 0.2059, 0.5811], ["Ta", 0.6431, 0.5383, 0.7685], ["O", 0.1206, 0.1205, 0.9899], ["O", 0.9392, 0.8175, 0.9762], ["Ta", 0.3826, 0.6381, 0.633], ["O", 0.9231, 0.2356, 0.7502], ["O", 0.3786, 0.9107, 0.869], ["O", 0.1183, 0.681, 0.5669], ["O", 0.2055, 0.4641, 0.873], ["O", 0.2986, 0.183, 0.495], ["O", 0.0559, 0.7828, 0.907], ["O", 0.2622, 0.3851, 0.7906], ["Ti", 0.5328, 0.2514, 0.622], ["O", 0.3581, 0.3619, 0.4516], ["O", 0.6175, 0.1315, 0.983], ["O", 0.3971, 0.3429, 0.6175], ["Ti", 0.355, 0.8427, 0.9232], ["Ta", 0.9676, 0.8397, 0.6843], ["O", 0.0171, 0.027, 0.8967], ["Ta", 0.9249, 0.8996, 0.9209], ["Ti", 0.4101, 0.7707, 0.7382], ["O", 0.3894, 0.209, 0.7423], ["Ta", 0.212, 0.3714, 0.6081], ["O", 0.1506, 0.9404, 0.8259], ["O", 0.4707, 0.957, 0.7778], ["O", 0.1717, 0.9499, 0.5443], ["O", 0.0549, 0.847, 0.7385], ["O", 0.0683, 0.8776, 0.6382], ["O", 0.5155, 0.0078, 0.4939], ["Ta", 0.5382, 0.9146, 0.5475], ["O", 0.148, 0.149, 0.7307], ["O", 0.2248, 0.4529, 0.5535], ["O", 0.8372, 0.845, 0.4702], ["O", 0.6731, 0.1037, 0.7347], ["Ta", 0.866, 0.3539, 0.6254], ["O", 0.3947, 0.024, 0.5744], ["O", 0.8087, 0.7721, 0.6665], ["O", 0.4773, 0.1245, 0.6565], ["Ta", 0.4325, 0.9505, 0.6465], ["O", 0.787, 0.1414, 0.8067], ["O", 0.5697, 0.9148, 0.6096], ["O", 0.7775, 0.4618, 0.9567]]}, "structure_after_r2scan": {"lattice_angstrom": [[10.88, 0.0, 0.0], [0.0, 10.88, 0.0], [0.0, 0.0, 30.895]], "sites_fractional": [["Si", 0.0284, 0.0435, 0.4331], ["Si", 0.2571, 0.246, 0.438], ["Si", 0.9834, 0.4768, 0.4407], ["Si", 0.2658, 0.7544, 0.4367], ["Si", 0.4575, 0.9752, 0.4445], ["Si", 0.7732, 0.2769, 0.4359], ["Si", 0.4585, 0.4709, 0.4409], ["Si", 0.7617, 0.7462, 0.4498], ["Si", 0.128, 0.3762, 0.397], ["Si", 0.3794, 0.1217, 0.3953], ["Si", 0.1183, 0.8711, 0.3985], ["Si", 0.3754, 0.6194, 0.3937], ["Si", 0.619, 0.3802, 0.3985], ["Si", 0.8702, 0.1289, 0.3926], ["Si", 0.6223, 0.8694, 0.4062], ["Si", 0.8734, 0.6245, 0.3998], ["Si", 0.0017, 0.254, 0.3512], ["Si", 0.2483, 0.9958, 0.3528], ["Si", 0.9966, 0.7478, 0.3534], ["Si", 0.2465, 0.4994, 0.351], ["Si", 0.5038, 0.249, 0.3525], ["Si", 0.7423, 0.994, 0.3546], ["Si", 0.504, 0.7515, 0.354], ["Si", 0.7479, 0.5018, 0.3535], ["Si", 0.125, 0.125, 0.3081], ["Si", 0.375, 0.375, 0.3081], ["Si", 0.125, 0.625, 0.3081], ["Si", 0.375, 0.875, 0.3081], ["Si", 0.625, 0.125, 0.3081], ["Si", 0.875, 0.375, 0.3081], ["Si", 0.625, 0.625, 0.3081], ["Si", 0.875, 0.875, 0.3081], ["Si", 0.0, 0.0, 0.2641], ["Si", 0.25, 0.25, 0.2641], ["Si", 0.0, 0.5, 0.2641], ["Si", 0.25, 0.75, 0.2641], ["Si", 0.5, 0.0, 0.2641], ["Si", 0.75, 0.25, 0.2641], ["Si", 0.5, 0.5, 0.2641], ["Si", 0.75, 0.75, 0.2641], ["Si", 0.125, 0.375, 0.2201], ["Si", 0.375, 0.125, 0.2201], ["Si", 0.125, 0.875, 0.2201], ["Si", 0.375, 0.625, 0.2201], ["Si", 0.625, 0.375, 0.2201], ["Si", 0.875, 0.125, 0.2201], ["Si", 0.625, 0.875, 0.2201], ["Si", 0.875, 0.625, 0.2201], ["Si", 0.0, 0.25, 0.1761], ["Si", 0.25, 0.0, 0.1761], ["Si", 0.0, 0.75, 0.1761], ["Si", 0.25, 0.5, 0.1761], ["Si", 0.5, 0.25, 0.1761], ["Si", 0.75, 0.0, 0.1761], ["Si", 0.5, 0.75, 0.1761], ["Si", 0.75, 0.5, 0.1761], ["Si", 0.125, 0.125, 0.1321], ["Si", 0.375, 0.375, 0.1321], ["Si", 0.125, 0.625, 0.1321], ["Si", 0.375, 0.875, 0.1321], ["Si", 0.625, 0.125, 0.1321], ["Si", 0.875, 0.375, 0.1321], ["Si", 0.625, 0.625, 0.1321], ["Si", 0.875, 0.875, 0.1321], ["Si", 0.9962, 0.0006, 0.0878], ["Si", 0.2547, 0.2495, 0.087], ["Si", 0.0006, 0.495, 0.0887], ["Si", 0.256, 0.7481, 0.0882], ["Si", 0.5019, 0.9977, 0.0864], ["Si", 0.7477, 0.2539, 0.0866], ["Si", 0.4968, 0.4994, 0.0859], ["Si", 0.7535, 0.7513, 0.0874], ["Si", 0.1289, 0.3766, 0.0436], ["Si", 0.3762, 0.1214, 0.0412], ["Si", 0.1281, 0.8732, 0.0472], ["Si", 0.3772, 0.629, 0.0396], ["Si", 0.6177, 0.3724, 0.04], ["Si", 0.8742, 0.1304, 0.0425], ["Si", 0.6369, 0.8817, 0.0414], ["Si", 0.8745, 0.6163, 0.045], ["Si", 0.0271, 0.2289, 0.001], ["Si", 0.2257, 0.014, 0.0009], ["Si", 0.0214, 0.7277, 0.007], ["Si", 0.2249, 0.5235, 0.998], ["Si", 0.5122, 0.2269, 0.9941], ["Si", 0.7338, 0.0343, 0.9951], ["Si", 0.5341, 0.7355, 0.9998], ["Si", 0.7275, 0.5193, 0.9994], ["Ta", 0.3205, 0.339, 0.9079], ["Ta", 0.1294, 0.788, 0.7914], ["O", 0.8901, 0.3391, 0.5564], ["O", 0.7348, 0.6569, 0.8067], ["O", 0.6633, 0.4288, 0.5389], ["O", 0.5158, 0.8613, 0.6932], ["O", 0.6607, 0.9263, 0.8352], ["O", 0.0784, 0.3962, 0.6096], ["O", 0.4957, 0.8075, 0.955], ["O", 0.3162, 0.0076, 0.6712], ["Ti", 0.142, 0.102, 0.8561], ["Ti", 0.3491, 0.962, 0.8152], ["O", 0.7926, 0.9222, 0.7698], ["O", 0.9803, 0.2915, 0.9557], ["O", 0.163, 0.6179, 0.7624], ["O", 0.6894, 0.9525, 0.5137], ["O", 0.2942, 0.6964, 0.9168], ["O", 0.121, 0.6311, 0.9816], ["O", 0.9859, 0.0428, 0.4847], ["Ti", 0.0998, 0.8481, 0.5752], ["O", 0.7264, 0.2964, 0.6153], ["Ta", 0.8654, 0.9666, 0.518], ["O", 0.5638, 0.6171, 0.6595], ["O", 0.3101, 0.1245, 0.8205], ["O", 0.5327, 0.4171, 0.7762], ["O", 0.8575, 0.5032, 0.6422], ["Ti", 0.1811, 0.5762, 0.7002], ["O", 0.4658, 0.5824, 0.5794], ["O", 0.1059, 0.4272, 0.7111], ["O", 0.9564, 0.2372, 0.6579], ["Ta", 0.6357, 0.0387, 0.7887], ["O", 0.8782, 0.3741, 0.4528], ["O", 0.3384, 0.6731, 0.7009], ["O", 0.8278, 0.8232, 0.881], ["O", 0.7735, 0.407, 0.788], ["O", 0.9637, 0.7928, 0.8102], ["Ta", 0.8882, 0.2916, 0.8113], ["O", 0.7184, 0.224, 0.4824], ["O", 0.0058, 0.5259, 0.9087], ["O", 0.0158, 0.4245, 0.806], ["Ti", 0.9053, 0.4024, 0.9211], ["O", 0.9417, 0.868, 0.56], ["O", 0.828, 0.1093, 0.5517], ["O", 0.8577, 0.3255, 0.8696], ["O", 0.2365, 0.6766, 0.4815], ["O", 0.2254, 0.2681, 0.6622], ["O", 0.5801, 0.184, 0.5617], ["O", 0.9235, 0.9926, 0.6964], ["Ta", 0.7344, 0.2616, 0.5417], ["O", 0.0657, 0.6683, 0.679], ["O", 0.4209, 0.3349, 0.8589], ["O", 0.2178, 0.2087, 0.8981], ["Ti", 0.0635, 0.2681, 0.7034], ["O", 0.4942, 0.536, 0.4876], ["O", 0.8081, 0.9967, 0.9505], ["O", 0.1569, 0.6632, 0.839], ["O", 0.04, 0.5201, 0.4883], ["O", 0.5334, 0.6658, 0.761], ["Ta", 0.4298, 0.2883, 0.796], ["Ta", 0.5983, 0.5906, 0.5326], ["O", 0.1348, 0.1436, 0.4312], ["O", 0.0448, 0.1918, 0.8263], ["Ta", 0.7394, 0.6288, 0.6478], ["O", 0.7089, 0.6619, 0.4906], ["O", 0.727, 0.5574, 0.7133], ["O", 0.3751, 0.7958, 0.6222], ["Ta", 0.1665, 0.4938, 0.8124], ["O", 0.2724, 0.948, 0.9559], ["O", 0.3085, 0.8166, 0.7772], ["Ti", 0.1659, 0.577, 0.5205], ["O", 0.5217, 0.7678, 0.5331], ["O", 0.5621, 0.1764, 0.8127], ["O", 0.272, 0.5211, 0.644], ["O", 0.4389, 0.2757, 0.9503], ["O", 0.2637, 0.457, 0.9526], ["O", 0.7061, 0.6398, 0.5896], ["Ti", 0.2995, 0.1561, 0.698], ["Ta", 0.3002, 0.086, 0.5359], ["O", 0.6302, 0.6271, 0.985], ["Ti", 0.8493, 0.0804, 0.7404], ["Ta", 0.7925, 0.8137, 0.8203], ["Ti", 0.138, 0.6388, 0.9026], ["O", 0.357, 0.8656, 0.4516], ["O", 0.2555, 0.2058, 0.5767], ["Ta", 0.6645, 0.5352, 0.7671], ["O", 0.1223, 0.1177, 0.9872], ["O", 0.9433, 0.8108, 0.9731], ["Ta", 0.4102, 0.6321, 0.6329], ["O", 0.9359, 0.2338, 0.7451], ["O", 0.3929, 0.9104, 0.8678], ["O", 0.1287, 0.691, 0.5634], ["O", 0.2197, 0.4616, 0.8704], ["O", 0.2679, 0.1879, 0.4898], ["O", 0.063, 0.78, 0.9051], ["O", 0.2814, 0.3896, 0.7877], ["Ti", 0.5638, 0.2436, 0.6165], ["O", 0.3585, 0.3653, 0.4514], ["O", 0.6221, 0.1291, 0.9803], ["O", 0.4331, 0.3484, 0.6171], ["Ti", 0.3634, 0.8433, 0.9225], ["Ta", 0.9922, 0.8388, 0.6809], ["O", 0.0289, 0.0234, 0.8936], ["Ta", 0.9321, 0.9012, 0.9201], ["Ti", 0.4339, 0.7721, 0.7367], ["O", 0.4054, 0.2132, 0.7406], ["Ta", 0.2548, 0.3648, 0.6043], ["O", 0.1691, 0.9389, 0.8238], ["O", 0.486, 0.9571, 0.7744], ["O", 0.1815, 0.9626, 0.541], ["O", 0.0768, 0.8415, 0.7357], ["O", 0.0865, 0.8839, 0.6333], ["O", 0.4528, 0.0209, 0.4987], ["Ta", 0.5508, 0.9254, 0.5472], ["O", 0.1593, 0.1448, 0.7275], ["O", 0.2507, 0.4578, 0.5521], ["O", 0.859, 0.8435, 0.4712], ["O", 0.6909, 0.1003, 0.7308], ["Ta", 0.9112, 0.3562, 0.6165], ["O", 0.4076, 0.0047, 0.5791], ["O", 0.8371, 0.7659, 0.6639], ["O", 0.524, 0.117, 0.6515], ["Ta", 0.4641, 0.9483, 0.6442], ["O", 0.8062, 0.1352, 0.8029], ["O", 0.6059, 0.9111, 0.6052], ["O", 0.7815, 0.4621, 0.9543]]}, "definitions": "The barrier for holes is the channel's valence edge less the insulator's, and that for electrons is the insulator's conduction edge less the channel's. By our own rule, the glass's valence edge passes over one filled level for every 20 anions, which in oxides usually puts it 0.2 to 0.7 eV under the highest, and with nitrogen can put it further. Its conduction edge passes over up to as many empty levels that are spread over fewer than ten atoms.", "run_times": ["r²SCAN and HSE06 on the channel's crystal in our DFT code (8 atoms): 26 s on 16 vCPUs (Intel Xeon).", "melt, quench and vibrations of the glass with PET-MAD, 6 runs (99 atoms): 1,526 to 2,087 s each on 4 vCPUs (AMD EPYC).", "r²SCAN relaxation of the glass in our DFT code, 6 runs (99 atoms): 142 to 1,364 s each on 16 vCPUs (AMD EPYC, Intel Xeon).", "levels of the glass in our DFT code, once with HSE06 and twice with dielectric-dependent PBE0, 6 runs (99 atoms): 264 to 452 s each on 16 vCPUs (AMD EPYC, Intel Xeon).", "melt and quench of the insulator on the channel with PET-MAD, 10 runs (213 atoms): 914 to 1,287 s each on 16 vCPUs (AMD EPYC, Intel Xeon).", "r²SCAN relaxation of the stack in our DFT code, 10 runs (213 atoms): 122 to 420 s each on 16 vCPUs (AMD EPYC, Intel Xeon)."]}